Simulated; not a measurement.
{"formula": "Ca10Sb4O3", "space_group": "I4/mmm", "property": "orbital make-up of the electronic states", "method": {"name": "r²SCAN, with Löwdin's projections of the states", "program": "our DFT code", "known_error": "In our tests on 61 crystals, our DFT code and VASP agreed within 0.05 eV on a centre and 1 point on a share nine times in ten, but another choice of orbitals often changes a share by 10 to 60% of itself, and typically moves a centre by 0.1 eV, or by 0.3 for an early metal's d and 0.7 for a metal's p."}, "notes": ["Our DFT code projects the states on free atoms' orbitals, made orthogonal by Löwdin's method, and our own script averages over energy, so counts and shares are approximate.", "A shell's centre is the mean energy of the middle 80% of its filled states, over all its element's atoms, and its marks are the means around their 10% and 90% points. Its count includes its share of the bonds, so a formally empty shell has one too.", "What a shell has below the lowest energy that is counted, as in the 2s bands of N, O and F, is left out, so its count can be short.", "Energies are from the Fermi level, and states are counted down to −12 eV, or −17 for Sb 5s. A shell may have gaps between its marks, so its centre is a mean and needn't be a level. Weight in a distant band can pull a mark far out, and the centre too.", "Densities of states are of both spins, and are converged to about 5%, except beside narrow peaks and in dips. Those at the Fermi level are averaged over about 0.1 eV, so beside a steep edge they take in its tail.", "The rest of the states lies in shells that aren't named, such as most elements' outer s, or in no orbital, as between the atoms. Most metals' empty p shells aren't projected on, so their neighbours' counts and shares take in part of that weight.", "The empty d shell of Ca is projected on for the shares, and not for the counts.", "The d shell of Ca is wide enough to take in part of the neighbours' states, so its weight at the Fermi level can be too high.", "These states are calculated without spin–orbit coupling, which would split Sb 5p."], "structure": {"cell": {"a": 4.729, "c": 35.774}, "sites": [["Ca", "4c", 0, 0.5, 0], ["Ca", "4e", 0, 0, 0.0679], ["Ca", "4e", 0, 0, 0.213], ["Ca", "8g", 0, 0.5, 0.1362], ["Sb", "4e", 0, 0, 0.3017], ["Sb", "4e", 0, 0, 0.4328], ["O", "2a", 0, 0, 0], ["O", "4e", 0, 0, 0.1329]], "relaxed_in": "r²SCAN", "starting_structure": "a calculated one from the Alexandria database"}, "values": {"filled_shells": {"Sb 5s": {"electrons_per_atom": 1.8, "centre_eV": -10.45, "lower_mark_eV": -10.8, "upper_mark_eV": -9.7}, "Sb 5p": {"electrons_per_atom": 4.9, "centre_eV": -3.59, "lower_mark_eV": -4.6, "upper_mark_eV": -2.8}, "O 2p": {"electrons_per_atom": 5.4, "centre_eV": -6.03, "lower_mark_eV": -6.6, "upper_mark_eV": -5.3}}, "states_at_the_fermi_level_per_eV_per_atom": 0.36, "mean_states_per_eV_per_atom_in_ranges_from_the_fermi_level": {"−1.5 to 0 eV": 0.079, "−0.3 to 0 eV": 0.22, "0 to 0.3 eV": 0.6, "0 to 1.5 eV": 1.01}, "shares_at_the_fermi_level_percent": {"Ca 3d": 83, "Sb 5p": 3, "O 2p": 1, "Sb 5s": 1, "the rest": 13}, "states_at_the_fermi_level_per_eV_per_atom_of_its_element": {"Ca 3d": 0.51, "Sb 5s": 0.01, "Sb 5p": 0.041, "O 2p": 0.019}}, "ground_state": {"method": "r²SCAN", "program": "our DFT code", "energy_above_hull_meV_per_atom": 81, "magnetic_order": "none"}, "notes_on_the_results": {"notes": ["Within 1.5 eV of the Fermi level the density of states, per eV and atom and averaged over about 0.1 eV, is highest (1.32) at +1.00 eV. Unaveraged, it is under 0.002, as in a gap or a very light band, from about −2.23 to −1.13 eV."]}, "run_times": {"this_property": ["Our DFT code, r²SCAN single point with density of states, 2 runs (17 atoms, 8×8×8 k-mesh, 14×14×14 k-mesh for the density of states): 2.3 to 3.2 min each on 16 vCPUs (Intel Xeon).", "Of these, the runs added for the analysis of the shells (methods run: r²SCAN) used 37 vCPU-minutes.", "Of these, the runs added for the analysis of the Fermi level (methods run: r²SCAN) used 51 vCPU-minutes.", "A calculation may also rest on runs that weren't added for it."]}}